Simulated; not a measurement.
{"formula": "Sr5MgAg2", "space_group": "I4/mcm", "property": "Bader charges", "method": {"name": "r²SCAN, with Bader's analysis of the density", "program": "our DFT code", "known_error": "In our tests on over 100 crystals, our DFT code's and VASP's mean charges of an element differed by 0.01 e in the median, and by about 0.3 e at most, in perchlorates, where our DFT code's match a calculation with all the electrons."}, "notes": ["A Bader charge is not an oxidation state: in a salt it's usually smaller, and in an alloy it also counts how the atoms share the space.", "Our own script averages the atoms' charges, and gives any maximum of the density on a bond between two like atoms of a non-metal or metalloid to those atoms.", "Electrons between the atoms, as in an electride, count as an atom's unless the density has a maximum there."], "structure": {"cell": {"a": 8.728, "c": 16.123}, "sites": [["Sr", "4c", 0, 0, 0], ["Sr", "16l", 0.1668, 0.6668, 0.1387], ["Mg", "4a", 0, 0, 0.25], ["Ag", "8h", 0.3798, 0.8798, 0]], "relaxed_in": "r²SCAN", "starting_structure": "a calculated one from the Alexandria database"}, "values": {"mean_charges_e": {"Sr": 1.12, "Mg": -2.26, "Ag": -1.67}, "mean_basin_volumes_Å3": {"Sr": 27.9, "Mg": 74.8, "Ag": 46.4}}, "ground_state": {"method": "r²SCAN", "program": "our DFT code", "energy_above_hull_meV_per_atom": 0, "magnetic_order": "none"}, "run_times": {"this_property": ["Our DFT code, r²SCAN single point with Bader charges (16 atoms, 147 k-points): 43 s on 4 vCPUs (AMD EPYC)."]}}